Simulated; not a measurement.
{"formula": "La3Ni4Sn4", "space_group": "Immm", "property": "plasma frequency and Fermi velocity", "method": {"name": "r²SCAN", "program": "The DFT code and BoltzTraP2 26.3.1", "known_error": "In our tests on 28 metals, its plasma frequencies missed the measured ones by 13% in the median and were mostly too high, most of all in the magnets Fe and FeSn, at 1.7 and 2.6 times the measured."}, "notes": ["BoltzTraP2 interpolated the bands from 1013 irreducible k-points. The sums over the Fermi surface are at 300 K, without spin–orbit coupling. The plasma frequency is Drude's, unscreened. All electrons are taken to have one mean free path λ, which isn't calculated. Correlations that make electrons heavier are left out."], "structure": {"cell": {"a": 4.398, "b": 4.488, "c": 25.37}, "sites": [["La", "2a", 0, 0, 0], ["La", "4j", 0.5, 0, 0.3455], ["Ni", "4i", 0, 0, 0.2497], ["Ni", "4j", 0.5, 0, 0.1001], ["Sn", "4i", 0, 0, 0.4435], ["Sn", "4j", 0.5, 0, 0.2]], "relaxed_in": "r²SCAN", "starting_structure": "a calculated one from the Alexandria database"}, "values": {"plasma_frequency_eV": 2.97, "rms_fermi_velocity_1e5_m_per_s": 3.22, "resistivity_times_mean_free_path_1e-16_ohm_m2": 19.3, "lowest_plasma_frequency_eV": 2.28, "highest_plasma_frequency_eV": 3.4, "resistivity_times_mean_free_path_along_best_axis_1e-16_ohm_m2": 14.0, "resistivity_times_mean_free_path_along_worst_axis_1e-16_ohm_m2": 36.7}, "ground_state": {"method": "r²SCAN", "program": "dft", "energy_above_hull_meV_per_atom": 34, "magnetic_order": "none"}, "notes_on_the_results": {"notes": ["The plasma frequency is 3.40 eV along a, 3.12 along b and 2.28 along c, with a root mean square of 2.97. On their own k-mesh, these sums have 0.74 states per eV and atom at the Fermi level.", "The resistivity times λ is 14.0 × 10⁻¹⁶ Ω m² along a, 17.7 along b and 36.7 along c, with a harmonic mean of 19.3."]}, "run_times": {"this_property": ["r²SCAN single point with band energies, 7 runs (11 atoms, 200 k-points): from 14 s (bands at 67 k-points) to 56 s (bands at 1,013 k-points) on 16 vCPUs (AMD EPYC), summing to 3.4 min.", "BoltzTraP2, band interpolation and Boltzmann transport, 4 runs (11 atoms, 9 bands): from 4 s (67 irreducible k-points) to 8 s (1,013 irreducible k-points) on 4 vCPUs, summing to 20 s.", "Together these used 56 vCPU-minutes."]}}